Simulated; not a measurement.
{"series": "Binding of SO₄²⁻, to give Pb(II) with n × sulfate, at a net charge of +2 − 2n", "what_changes": "the number of ligands, n", "about": "These values are gathered from the members' own records, and the series may have further members that aren't given here. A pair of members is compared in the methods that have both. The methods disagree on it if two put it in opposite orders, each by more than any stated margin, and it's otherwise too close to tell if one is within that margin. Signs are counted likewise. A percentage is null where the mean size is within the margin. Agreement between methods doesn't show that they're right.", "quantities": [{"quantity": "log₁₀ K of binding, with 12 outer waters", "methods_and_checks": ["Single points in def2-TZVPD and SMD water, with any CCSD(T) in a local approximation (DLPNO) and near its basis limit, on B3LYP-D4's structures and vibrations of the lowest forms that a learned potential proposed, at 25 °C. Any CCSD(T) has ωB97M-V's outer waters. All methods share their arrangements, which scatter by about 6 kJ/mol a solute, so small differences between members may be chance. Against 553 binding constants that were measured, or follow from measured constants, ωB97M-V's values with 12 outer waters were 2.5 powers of ten off on average (50% of their mean size), with a mean error of +1.8. The other methods' average misses were: PBE0-D3(BJ) 3.3, r²SCAN-D4 2.9, CCSD(T) 2.5 (on 131). Between like-charged cases that differ only in the ion or the ligand, the 2741 changes were off by 67% of their measured mean size, and 92% of the 1754 of a power of ten or more had the right sign. Within one oxidation state, the 2708 changes were off by 67% of their measured mean size, and 92% of the 1736 of a power of ten or more had the right sign. The check of ωB97M-V, whose marks were 2 powers of ten, 50% and 85%, was missed."], "members": [{"member": "n = 1", "note": "[Pb(H₂O)₆]²⁺ + SO₄²⁻ ⇌ [Pb(SO₄)(H₂O)₃] + 3 H₂O.", "ωB97M-V": 3.0, "PBE0-D3(BJ)": 4.6, "r²SCAN-D4": 3.9}, {"member": "n = 2", "note": "[Pb(SO₄)(H₂O)₃] + SO₄²⁻ + H₂O ⇌ [Pb(SO₄)₂(H₂O)₄]²⁻.", "ωB97M-V": 2.8, "PBE0-D3(BJ)": 2.7, "r²SCAN-D4": 2.5}], "agreement": {"margin": 0.5, "all methods": {"on_each_member's_sign": {"agree": 2, "disagree": 0}, "on_each_pair's_order": {"agree": 0, "disagree": 0, "too_close_to_tell": 1}}, "PBE0-D3(BJ) against ωB97M-V": {"on_each_member's_sign": {"agree": 2, "disagree": 0}, "on_each_pair's_order": {"agree": 0, "disagree": 0, "too_close_to_tell": 1}, "mean_difference": 0.75, "mean_absolute_difference_as_percent_of_the_mean_size": 29.3, "mean_absolute_difference_in_changes_between_members_as_percent_of_their_mean_size": null}, "r²SCAN-D4 against ωB97M-V": {"on_each_member's_sign": {"agree": 2, "disagree": 0}, "on_each_pair's_order": {"agree": 0, "disagree": 0, "too_close_to_tell": 1}, "mean_difference": 0.3, "mean_absolute_difference_as_percent_of_the_mean_size": 20.7, "mean_absolute_difference_in_changes_between_members_as_percent_of_their_mean_size": null}}}, {"quantity": "log₁₀ K of binding, with no outer waters", "methods_and_checks": ["Single points in def2-TZVPD and SMD water, with any CCSD(T) in a local approximation (DLPNO) and near its basis limit, on B3LYP-D4's structures and vibrations of the lowest forms that a learned potential proposed, at 25 °C. Each species' form was chosen by ωB97M-V, allowing for outer waters, and so needn't be its lowest without them, or in another method. Against 553 binding constants that were measured, or follow from measured constants, ωB97M-V's values with no outer waters were 9.3 powers of ten off on average (185% of their mean size), with a mean error of +9.3. The other methods' average misses were: PBE0-D3(BJ) 10.0, r²SCAN-D4 10.1, LC-ωPBE-D3(BJ) 10.4, CCSD(T) 9.1 (on 188). Between like-charged cases that differ only in the ion or the ligand, the 2741 changes were off by 121% of their measured mean size, and 93% of the 1754 of a power of ten or more had the right sign. Within one oxidation state, the 2708 changes were off by 120% of their measured mean size, and 93% of the 1736 of a power of ten or more had the right sign. The check of ωB97M-V, whose marks were 2 powers of ten, 50% and 85%, was missed."], "members": [{"member": "n = 1", "note": "[Pb(H₂O)₆]²⁺ + SO₄²⁻ ⇌ [Pb(SO₄)(H₂O)₃] + 3 H₂O.", "ωB97M-V": 11.3, "PBE0-D3(BJ)": 12.3, "r²SCAN-D4": 12.2, "LC-ωPBE-D3(BJ)": 12.2, "CCSD(T)": 13.0}, {"member": "n = 2", "note": "[Pb(SO₄)(H₂O)₃] + SO₄²⁻ ⇌ [Pb(SO₄)₂(H₂O)₃]²⁻.", "ωB97M-V": 4.3, "PBE0-D3(BJ)": 5.7, "r²SCAN-D4": 6.1, "LC-ωPBE-D3(BJ)": 4.3, "CCSD(T)": 5.0}], "agreement": {"margin": 0.5, "all methods": {"on_each_member's_sign": {"agree": 2, "disagree": 0}, "on_each_pair's_order": {"agree": 1, "disagree": 0}}, "PBE0-D3(BJ) against ωB97M-V": {"on_each_member's_sign": {"agree": 2, "disagree": 0}, "on_each_pair's_order": {"agree": 1, "disagree": 0}, "mean_difference": 1.2, "mean_absolute_difference_as_percent_of_the_mean_size": 15.4, "mean_absolute_difference_in_changes_between_members_as_percent_of_their_mean_size": 5.7}, "r²SCAN-D4 against ωB97M-V": {"on_each_member's_sign": {"agree": 2, "disagree": 0}, "on_each_pair's_order": {"agree": 1, "disagree": 0}, "mean_difference": 1.35, "mean_absolute_difference_as_percent_of_the_mean_size": 17.3, "mean_absolute_difference_in_changes_between_members_as_percent_of_their_mean_size": 12.9}, "LC-ωPBE-D3(BJ) against ωB97M-V": {"on_each_member's_sign": {"agree": 2, "disagree": 0}, "on_each_pair's_order": {"agree": 1, "disagree": 0}, "mean_difference": 0.45, "mean_absolute_difference_as_percent_of_the_mean_size": 5.8, "mean_absolute_difference_in_changes_between_members_as_percent_of_their_mean_size": 12.9}, "CCSD(T) against ωB97M-V": {"on_each_member's_sign": {"agree": 2, "disagree": 0}, "on_each_pair's_order": {"agree": 1, "disagree": 0}, "mean_difference": 1.2, "mean_absolute_difference_as_percent_of_the_mean_size": 15.4, "mean_absolute_difference_in_changes_between_members_as_percent_of_their_mean_size": 14.3}}}, {"quantity": "the product's shortest bond from the centre to that ligand, in Å", "methods_and_checks": ["B3LYP-D4 in C-PCM water, with no outer waters. Each species' form was chosen by ωB97M-V, allowing for outer waters, and so needn't be its lowest without them, or in another method."], "members": [{"member": "n = 1", "note": "In [Pb(SO₄)(H₂O)₃].", "B3LYP-D4": 2.384}, {"member": "n = 2", "note": "In [Pb(SO₄)₂(H₂O)₃]²⁻.", "B3LYP-D4": 2.502}]}]}